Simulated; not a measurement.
{"step": "CCHCO* → CHC* + CO*", "face": "Pt(111)", "about": "Part of a network of reactions for the thermal atomic layer deposition of Pt on itself. The slab was cut from the crystal at rev-vdW-DF2's lattice (a = 3.954 Å), and is 6.8 Å thick, with its lowest 50% of atoms held. In rev-vdW-DF2's tests of this slab with Cl, CO and an adatom, a finer k-mesh than the energies' moved an energy of adsorption by up to 0.02 eV (1.5%), a wider cell (where the site was the same) by 0.03 eV (1.7%), and more held layers by 0.04 eV (2.7%), where the percentages are of those energies' mean size.", "method": "Plane-wave PAW DFT in our DFT code. rev-vdW-DF2 made the structures and vibrations, from starts that learned potentials proposed, and r²SCAN+rVV10, optB88-vdW and RPBE are single points on those structures. optB88-vdW is close kin to rev-vdW-DF2, so their agreement shows little, and RPBE has no dispersion, so it binds large fragments too weakly. A star marks what is adsorbed. Each fragment is alone in its cell on a clean face, where a film that grows is crowded and rough. Energies are electronic, with no zero-point energy unless they say so. The slab is Pt76, with its lowest 38 atoms held, in a cell of 1.29 nm² by 22.5 Å, with a dipole correction. Its k-mesh is 2×2 shifted for structures and 3×3 shifted for energies, which are extrapolated from a Gaussian smearing of 0.2 eV. Each energy had a search for lower electronic states. rev-vdW-DF2's also tested for a magnet, and the other methods have spin only where it found one. Wavenumbers are with the slab held still, so by the reduced mass the stretch of a bond to one of its atoms is too low, by up to about half where that atom is much the lighter. Reactants and products are each at their lowest found, and apart, from runs that aren't among those timed here. Atoms count as bonded within 1.22 times the sum of their covalent radii plus 0.1 Å, and hollows of different stacking aren't told apart.", "search": "The learned potential PET-MAD began 18 scans and 40 guesses with the bonds half made, and refined the lowest, which it also tried at 24 other places. Another learned potential climbed from 32 copies of the lowest tops. DFT tried 2 of the lowest paths, and a lower one may exist. Moves between sites and conformers are taken to be faster than the step. One calculator jumped between all these structures, which is the likely cause of any warning on its trajectory's energy.", "known_errors": ["Against 15 barriers of small molecules on Ru, Rh, Ir and NiAl, derived from measurements (three are those of functionals that match molecular beams, one of them RPBE), the mean absolute error was 0.41 eV (46% of the mean size) in rev-vdW-DF2, 0.50 (55%) in r²SCAN+rVV10, 0.35 (39%) in optB88-vdW and 0.16 (18%) in RPBE. On average rev-vdW-DF2 put the 7 from the gas 0.56 eV (77%) too low, the 5 splittings on the surface 0.29 eV (31%) too low and the 3 recombinations 0.28 eV (22%) too high. In rev-vdW-DF2, 29 differences between them of over 0.2 eV (0.87 on average) were 58% off, and 86% had the right sign. So rev-vdW-DF2 missed our pass mark (0.2 eV and 25%, with differences under 50% off and 85% right in sign). RPBE met it. Trends between faces are barely tested. No measured case had a halogen, a precursor or a large ligand, or was on Mo or a silicide.", "A random 162 steps were searched again on PET-MAD alone, about three times as hard and from another seed. In rev-vdW-DF2 its top was over 0.1 eV lower (about 14% of a typical barrier) in 24, and that much higher in 11. Only 10 of the lower ones were converged saddles that lead to the products, and those were at most 0.5 eV lower.", "As a test of the program alone, VASP made r²SCAN+rVV10 single points on the same structures for 1099 steps of smaller fragments without spin. Its barriers differed from our DFT code's by a mean 0.004 eV (0.6% of their mean size), and by at most 0.03."], "outcome": "The top is a saddle that was converged on DFT's forces, with a negative curvature along its mode. DFT relaxations from its two sides gave the structures before and after it. Those could stop at 0.05 eV/Å, so either may be a shelf and no true minimum.", "top_above_the_reactants_eV": {"rev-vdW-DF2": 0.87, "r²SCAN+rVV10": 0.86, "optB88-vdW": 0.85, "RPBE": 0.89, "range": "0.04 eV, 5% of their mean size (0.02 eV without RPBE)"}, "reaction_energy_eV": {"rev-vdW-DF2": 0.0, "r²SCAN+rVV10": -0.14, "optB88-vdW": 0.07, "RPBE": 0.09, "range": "0.23 eV, of values near zero (0.21 eV without RPBE)", "signs": "differ"}, "rates": {"about": "By transition-state theory, at kT/h over the highest in free energy of the top and the two sides, with no tunnelling, diffusion or count of equivalent paths. Where two fragments meet, a constant is per site, and is to be multiplied by both coverages. The adsorbate's atoms vibrate harmonically on a rigid slab, with imaginary modes and those under 50 cm⁻¹ raised to that, which understates the entropy of what is loosely bound.", "°C": [200, 300, 400], "forward": {"rev-vdW-DF2_zero_point_change_to_the_top_eV": -0.1, "rev-vdW-DF2_prefactor_over_the_top_at_300_°C_per_s": "3.3e+13", "log10_rate_constant_per_s": {"rev-vdW-DF2": [5.2, 6.7, 7.8], "r²SCAN+rVV10": [5.3, 6.8, 7.9], "optB88-vdW": [5.3, 6.9, 7.9], "RPBE": [5.0, 6.6, 7.7], "range": [0.3, 0.3, 0.2], "range_without_RPBE": [0.1, 0.2, 0.1]}}, "backward": {"rev-vdW-DF2_zero_point_change_to_the_top_eV": 0.0, "rev-vdW-DF2_prefactor_over_the_top_at_300_°C_per_s": "8.3e+12", "log10_rate_constant_per_s": {"rev-vdW-DF2": [3.7, 5.3, 6.4], "r²SCAN+rVV10": [2.3, 4.2, 5.5], "optB88-vdW": [4.6, 6.0, 7.1], "RPBE": [4.5, 6.0, 7.0], "range": [2.3, 1.8, 1.6], "range_without_RPBE": [2.3, 1.8, 1.6]}}}, "in_rev-vdW-DF2": {"apart": {"CCHCO*": "C to 3 Pt; C to 1 Pt (×2)", "CHC*": "C to 3 Pt; C to 2 Pt", "CO*": "C to 3 Pt"}, "along_the_path": {"before": {"eV_against_the_top_on_the_structures_mesh": -0.87, "parting_C2–C4_Å": 1.51, "bonded": "C to 3 Pt; C to 1 Pt (×2)"}, "top": {"eV_against_the_top_on_the_structures_mesh": 0.0, "parting_C2–C4_Å": 2.21, "bonded": "C to 3 Pt; C to 1 Pt (×2)"}, "after": {"eV_against_the_top_on_the_structures_mesh": -0.69, "parting_C2–C4_Å": 3.92, "bonded": "C to 3 Pt; C to 2 Pt; C to 1 Pt"}}, "at_the_top": {"bonds_to_the_slab_Å": {"C1–Pt(s)": [1.99, 2.01, 2.2], "C2–Pt(s)": [2.09], "C4–Pt(s)": [1.92]}, "own_bonds_Å": {"C1–C2": 1.35, "C2–H3": 1.09, "C4–O5": 1.16}, "bader_charge_e": -0.27, "bader_charges_e": {"C1": -0.22, "C2": -0.15, "H3": 0.14, "C4": 1.02, "O5": -1.07}, "work_function_eV": {"clean": 5.95, "with_it": 5.71}, "d_band_centre_of_the_bonded_atoms_when_clean_eV": -2.18, "largest_move_of_a_slab_atom_Å": 0.23, "wavenumbers_cm-1": "485i 50 137 302 315 381 389 420 436 476 667 833 1339 1924 3127", "structure_Å": "C1 0.00 0.00 1.15; C2 -0.81 0.75 1.94; H3 -0.75 1.25 2.91; C4 -2.79 -0.20 2.04; O5 -3.08 -0.37 3.16; Pt(s) -0.57 -1.54 0.03; Pt(s) -1.04 1.59 0.04; Pt(s) 1.72 0.26 0.14; Pt(s) -3.19 -0.29 0.17"}}, "run_times": ["a search for a fragment's poses with the learned potential PET-MAD (81 atoms): 597 s on 16 vCPUs (AMD EPYC).", "a search for a step's saddles with the learned potential PET-MAD (81 atoms): 583 s on 16 vCPUs (AMD EPYC).", "rev-vdW-DF2 search for a saddle and its ends in our DFT code, with the learned potential PET-MAD choosing the steps (81 atoms): 696 s on 16 vCPUs (AMD EPYC).", "rev-vdW-DF2 relaxation of a slab in our DFT code (76 atoms): 85 s on 16 vCPUs (Intel Xeon).", "rev-vdW-DF2 single point on a slab in our DFT code, with a search for lower electronic states, 3 runs (76 to 81 atoms): 46 to 482 s each on 16 vCPUs (AMD EPYC, Intel Xeon).", "r²SCAN+rVV10 single point on a slab in our DFT code, with a search for lower electronic states, 2 runs (76 to 81 atoms): 208 to 272 s each on 16 vCPUs (AMD EPYC).", "optB88-vdW single point on a slab in our DFT code, with a search for lower electronic states, 2 runs (76 to 81 atoms): 71 to 209 s each on 16 vCPUs (AMD EPYC, Intel Xeon).", "RPBE single point on a slab in our DFT code, with a search for lower electronic states, 2 runs (76 to 81 atoms): 78 to 82 s each on 16 vCPUs (AMD EPYC).", "searches for saddles and their ends with a learned potential, and not DFT (81 atoms): 16 s on one shared H100.", "rev-vdW-DF2 force constants of an adsorbate by finite differences in our DFT code (81 atoms): 833 s on 16 vCPUs (AMD EPYC)."]}